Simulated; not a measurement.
{"formula": "Sc2WFe5B2", "space_group": "P4/mbm", "property": "magnetic ground state among collinear orders", "method": {"name": "r²SCAN", "program": "dft", "known_error": "On metals of V to Ni other than oxides and halides in our tests, it told rightly whether a magnet has a net moment or is an antiferromagnet in 82 of 96, made strong magnets' net moments 14% too large on average, and gave moments to 13 of 22 that have no magnetic order. Its competing phases and elements may have used any of our builds. Put on one zero, their energies agreed within 0.13 meV per atom in nine of ten, but about one magnetic run in fifty ended in another state."}, "notes": ["The moments are spins alone, and a site's is that within a sphere whose radius is about 0.4 of its atom's shortest bond.", "A label such as Fe1 counts that element's sites, in the structure's order.", "The values with spin–orbit coupling rest on a further run, with no atom moved and the spins started along c. All the others leave it out.", "r²SCAN puts the magnetic metals Cr, Fe and Co too low in energy beside many of their compounds, so one that has been made can seem unstable, most of all where that element is among its competing phases.", "Plain r²SCAN's moments in the antiferromagnetic metals that we tested were about right where the measured ones are large, but 1 to 2 μB too high where those are about 2 μB or less. Plain r²SCAN also gives moments, small or large, to many metals that have no magnetic order."], "caution": "Some of these results are doubtful; see the notes after them.", "values": {"magnetic_order": "antiferromagnetic", "kind_of_order_is_decided_in_this_method": true, "net_moment_μB_per_formula_unit": 0.0, "site_moments_μB": {"Fe1": [1.69, -1.69], "Fe2": [2.22, -2.22]}, "with_spin_orbit": {"sizes_of_spin_moments_μB": {"Fe": {"from": 1.69, "to": 2.22}}}, "without_it_on_the_same_k_points": {"sizes_of_spin_moments_μB": {"Fe": {"from": 1.68, "to": 2.22}}}, "list_of_orders": [{"order": "the ground state's order (spins opposed in none of the Fe1–Fe2 pairs at 2.60 Å, none of the Fe2–Fe2 pairs at 2.74 Å, all of the Fe1–Fe1 pairs at 2.96 Å, half of the Fe2–Fe2 pairs at 2.96 Å and all at 4.03 Å)", "energy_meV_per_magnetic_atom": -77}, {"order": "spins opposed in all of the Fe2–Fe2 pairs at 2.74 Å, half at 2.96 Å and all at 4.03 Å (1.9 μB on only 4/5 of the Fe)", "energy_meV_per_magnetic_atom": -54}, {"order": "spins opposed in all of the Fe2–Fe2 pairs at 2.74 Å, half at 2.96 Å and none at 4.03 Å (1.9 μB on only 4/5 of the Fe)", "energy_meV_per_magnetic_atom": -33}, {"order": "spins opposed in all of the Fe1–Fe2 pairs at 2.60 Å, none of the Fe2–Fe2 pairs at 2.74 Å, none of the Fe1–Fe1 pairs at 2.96 Å, half of the Fe2–Fe2 pairs at 2.96 Å and none at 4.03 Å", "energy_meV_per_magnetic_atom": -23}, {"order": "parallel spins", "energy_meV_per_magnetic_atom": 0}]}, "structure": {"cell": {"a": 9.086, "c": 2.961}, "sites": [["Sc", "4g", 0.1751, 0.6751, 0], ["W", "2a", 0, 0, 0], ["Fe", "2c", 0, 0.5, 0.5], ["Fe", "8j", 0.0656, 0.2211, 0.5], ["B", "4g", 0.3815, 0.8815, 0]], "relaxed_in": "r²SCAN", "starting_structure": "a calculated one from the Alexandria database"}, "ground_state": {"method": "r²SCAN", "program": "dft", "energy_above_hull_meV_per_atom": 198}, "notes_on_the_results": {"notes": ["By their coarse meshes of k-points, the list's energies can be several meV off.", "Spins are parallel out to 2.74 Å, and opposed in all of the Fe1–Fe1 pairs at 2.96 Å and in half of the Fe2–Fe2 pairs at 2.96 Å. The spins form alternating (001) layers, 3.0 Å apart.", "This is the lowest state found from 93 collinear starts. The list's distances and energies, per Fe, are from rougher runs with fewer k-points, on one structure close to the final one. With the two compared states relaxed and with the full k-points, this state lies 8.1 meV per Fe below parallel spins. The list leaves out further states, from −12.0 up."]}}